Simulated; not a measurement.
{"formula": "U2RuC2", "space_group": "I4/mmm", "property": "Mössbauer parameters", "of": {"nucleus": "99Ru"}, "method": {"name": "r²SCAN", "program": "dft", "known_error": "In our tests its isomer shifts missed 11 measured ones by 0.06 mm/s on average, of a range of 1.9."}, "notes": ["The parameters are for atoms at rest. Velocities are for the γ ray of 89.4 keV. The coupling is eQVzz, for the excited level's tabulated quadrupole moment Q of +231 mb (Stone, IAEA, INDC(NDS)-0833, 2021).", "The hyperfine field rests on the calculated magnetic order, leaves out its orbital and dipolar parts, which can be as large, and isn't given as a value. In our tests on two oxides, with parallel spins, it was 0.9 and 2.9 times the measured one.", "The isomer shift is against Ru metal, from the density at the nucleus by a straight line that is fitted to the measured shifts of 11 sites. Four of those are complex ions, which we calculated in salts of our own choice. We haven't compared this nucleus's calculated couplings with measured ones.", "Spin–orbit coupling is left out, which can move the gradients at and beside U. In our tests it moved some heavy elements' by next to nothing, and Bi's in Bi₂Se₃ by over half.", "The gradients are those of the magnetic state, whose order, uneven filling of the orbitals or slight distortion can give a site a gradient or an asymmetry that the structure's symmetry forbids.", "The remaining notes are on the crystal's structure and ground state.", "A partly filled 5f shell has several states in r²SCAN, and a calculation can end in one that is up to 0.1 eV per atom above the lowest, with another gap and another ranking of the magnetic orders. In our tests, r²SCAN's volumes for metals with moments on uranium ran from 4% too small to 7% too large. In our tests against measurement, r²SCAN bound uranium's carbides too weakly, by 0.05 to 0.3 eV per atom, and most where they have least carbon.", "DFT can miss strong correlation in the 5f bands of uranium, so the real states at the Fermi level may be quite different.", "r²SCAN can give a metal moments that are too large, or that the real one lacks, and can choose the wrong order."], "caution": "The crystal's structure or ground state is in some doubt; see the notes after the results.", "values": {"sites": {"Ru": {"isomer_shift_mm_per_s": -0.05, "quadrupole_coupling_mm_per_s": -1.26, "Vzz_1e21_V_per_m2": -16.3, "asymmetry": 0, "Vzz_axis": "along c (towards a neighbouring C)", "contact_hyperfine_field_T": null}}}, "structure": {"cell": {"a": 3.429, "c": 12.67}, "sites": [["U", "4e", 0, 0, 0.3551], ["Ru", "2a", 0, 0, 0], ["C", "4e", 0, 0, 0.1713]], "relaxed_in": "r²SCAN", "starting_structure": "a calculated one from the Materials Project"}, "ground_state": {"method": "r²SCAN", "program": "dft", "energy_above_hull_meV_per_atom": 0, "magnetic_order": "antiferromagnetic"}, "notes_on_the_results": {"notes": ["At Ru the calculation gives a contact hyperfine field of zero.", "By Löwdin's projections, Ru's d orbitals hold 7.15 electrons, and dxy + dx²−y² − (dxz + dyz)/2 − dz² is +0.31, with z along the axis of Vzz. These counts move charge from anions to cations, so they compare only between sites with like neighbours, and to about 0.03 electron. A positive imbalance makes Vzz more positive, but uneven p orbitals, which aren't counted, often outweigh it.", "The remaining notes are on the crystal's structure and ground state.", "The ground state's moments on uranium are the spins alone, without the orbital moments that spin–orbit coupling brings. The real moments on uranium, and their order, may be quite different, and in many such metals they vanish."]}, "run_times": {"this_property": ["r²SCAN single point with electric field gradients, 2 runs (10 atoms, spin-polarised): 60 s (1,352 k-points) and 2.2 min (2,704 k-points) on 16 vCPUs (AMD EPYC).", "r²SCAN single point (10 atoms, 576 k-points, spin-polarised): 98 s on 4 vCPUs (AMD EPYC).", "Together these used 58 vCPU-minutes."]}}